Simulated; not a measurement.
{"formula": "Cs3Ge2I7", "space_group": "I4/mmm", "property": "Bader charges", "method": {"name": "r²SCAN+rVV10, with Bader's analysis of the density", "program": "our DFT code", "known_error": "In our tests on over 100 crystals, our DFT code's and VASP's mean charges of an element differed by 0.01 e in the median, and by about 0.3 e at most, in perchlorates, where our DFT code's match a calculation with all the electrons."}, "notes": ["Sites are numbered by element in the order of the structure's list, and are given only where an element's atoms differ by 0.05 e or more.", "A Bader charge is not an oxidation state: in a salt it's usually smaller, and in an alloy it also counts how the atoms share the space.", "Our own script averages the atoms' charges, and gives any maximum of the density on a bond between two like atoms of a non-metal or metalloid to those atoms.", "The values leave out spin–orbit coupling.", "The remaining notes are on the crystal's structure and ground state.", "With spin–orbit coupling a gap in r²SCAN+rVV10 is usually too narrow, so it needn't be nearer the real one than the gap without."], "caution": "The crystal's structure or ground state is in some doubt; see the notes after the results.", "values": {"mean_charges_e": {"Cs": 0.84, "Ge": 0.74, "I": -0.57}, "charges_of_unlike_sites_e": {"I1": -0.57, "I2": -0.65, "I3": -0.53}, "mean_basin_volumes_Å3": {"Cs": 41.3, "Ge": 18.7, "I": 49.9}}, "structure": {"cell": {"a": 5.864, "c": 30.58}, "sites": [["Cs", "2a", 0, 0, 0], ["Cs", "4e", 0, 0, 0.18], ["Ge", "4e", 0, 0, 0.4008], ["I", "2b", 0, 0, 0.5], ["I", "4e", 0, 0, 0.3045], ["I", "8g", 0, 0.5, 0.0949]], "relaxed_in": "r²SCAN+rVV10", "starting_structure": "a calculated one from the Alexandria database"}, "ground_state": {"method": "r²SCAN+rVV10", "program": "our DFT code", "energy_above_hull_meV_per_atom": 9, "magnetic_order": "none"}, "notes_on_the_results": {"notes": ["The basins leave out 3% of the cell, where the density is under 0.001 electrons per bohr³.", "The remaining notes are on the crystal's structure and ground state.", "At its size, the gap in r²SCAN+rVV10 is typically 20 to 40% too narrow, by our tests, and can be under half the real one."]}, "run_times": {"this_property": ["Our DFT code, r²SCAN+rVV10 single point with Bader charges (12 atoms, 100 k-points): 59 s on 4 vCPUs (Intel Xeon)."]}}